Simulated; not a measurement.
{"formula": "RuRhPt", "space_group": "Imm2", "property": "electric field gradients and quadrupole couplings", "method": {"name": "r²SCAN", "program": "dft", "known_error": "These runs use's own PAW data, which differ from the ground state's."}, "notes": ["The gradients are for atoms at rest. Vzz is the tensor's principal value of largest size. A coupling is the size of eQVzz/h, for the isotope's tabulated quadrupole moment Q (Stone, IAEA, INDC(NDS)-0833, 2021).", "Spin–orbit coupling is left out, which can move the gradients at and beside Pt. In our tests it moved some heavy elements' by next to nothing, and Bi's in Bi₂Se₃ by over half.", "We haven't compared a gradient at Pt with measurement, so the known error doesn't cover it."], "caution": "Some of these results are doubtful; see the notes after them.", "values": {"sites": {"Ru": {"Vzz_1e21_V_per_m2": -1.21, "asymmetry": 0.4, "isotope": "101Ru", "quadrupole_coupling_size_MHz": 13.5, "highest_NQR_line_MHz": 3.92}, "Rh": {"Vzz_1e21_V_per_m2": -0.57, "asymmetry": 0.25}, "Pt": {"Vzz_1e21_V_per_m2": -1.05, "asymmetry": 0.85, "Vzz_axis": "along a (towards a neighbouring Pt)"}}}, "structure": {"cell": {"a": 2.711, "b": 3.835, "c": 8.152}, "sites": [["Ru", "2a", 0, 0, 0], ["Rh", "2a", 0, 0, 0.3418], ["Pt", "2a", 0, 0, 0.6684]], "relaxed_in": "r²SCAN", "starting_structure": "a calculated one from the Alexandria database"}, "ground_state": {"method": "r²SCAN", "program": "dft", "energy_above_hull_meV_per_atom": 29, "magnetic_order": "none"}, "notes_on_the_results": {"notes": ["At Pt, a coarser mesh of k-points changes the gradient by 5%.", "By Löwdin's projections in the DFT code, Pt's d orbitals hold 8.83 electrons, and dxy + dx²−y² − (dxz + dyz)/2 − dz² is 0.00, with z along the axis of Vzz. These counts move charge from anions to cations, so they compare only between sites with like neighbours, and to about 0.03 electron. A positive imbalance makes Vzz more positive, but uneven p orbitals, which aren't counted, often outweigh it.", "The gradient at Pt is what is left of large parts that cancel.", "At Ru and Rh, a coarser mesh of k-points may change the gradient by up to a quarter, or by 0.04 × 10²¹ V/m² where it is small.", "Where the asymmetry is near 1, Vzz's sign and axis say little."]}, "run_times": {"this_property": ["r²SCAN single point with electric field gradients (3 atoms, 24,000 k-points): 4.0 min on 4 vCPUs (Intel Xeon).", "r²SCAN single point with electric field gradients on a coarser k-mesh as a check (3 atoms, 9,000 k-points): 61 s on 4 vCPUs (Intel Xeon).", "r²SCAN single point (3 atoms, 4,608 k-points): 55 s on 4 vCPUs (Intel Xeon).", "Together these used 24 vCPU-minutes."]}}